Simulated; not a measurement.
{"formula": "Sc3Hf2Cu3", "space_group": "Immm", "property": "Bader charges", "method": {"name": "r²SCAN, with Bader's analysis of the density", "program": "our DFT code", "known_error": "In our tests on over 100 crystals, our DFT code's and VASP's mean charges of an element differed by 0.01 e in the median, and by about 0.3 e at most, in perchlorates, where our DFT code's match a calculation with all the electrons."}, "notes": ["Sites are numbered by element in the order of the structure's list, and are given only where an element's atoms differ by 0.05 e or more.", "A Bader charge is not an oxidation state: in a salt it's usually smaller, and in an alloy it also counts how the atoms share the space.", "Our own script averages the atoms' charges, and gives any maximum of the density on a bond between two like atoms of a non-metal or metalloid to those atoms.", "Electrons between the atoms, as in an electride, count as an atom's unless the density has a maximum there.", "The values leave out spin–orbit coupling."], "structure": {"cell": {"a": 3.222, "b": 4.716, "c": 19.412}, "sites": [["Sc", "2a", 0, 0, 0], ["Sc", "4j", 0.5, 0, 0.3801], ["Hf", "4i", 0, 0, 0.2282], ["Cu", "2c", 0.5, 0.5, 0], ["Cu", "4j", 0.5, 0, 0.1142]], "relaxed_in": "r²SCAN", "starting_structure": "a calculated one from the Alexandria database"}, "values": {"mean_charges_e": {"Sc": 1.47, "Hf": 0.04, "Cu": -1.5}, "charges_of_unlike_sites_e": {"Cu1": -1.46, "Cu2": -1.52}, "mean_basin_volumes_Å3": {"Sc": 12.0, "Hf": 22.3, "Cu": 22.3}}, "ground_state": {"method": "r²SCAN", "program": "our DFT code", "energy_above_hull_meV_per_atom": 50, "magnetic_order": "none"}, "run_times": {"this_property": ["Our DFT code, r²SCAN single point with Bader charges (8 atoms, 640 k-points): 58 s on 4 vCPUs (AMD EPYC)."]}}